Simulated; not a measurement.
{"formula": "MoO3", "space_group": "Pc", "property": "Seebeck coefficient against doping and temperature", "of": {"carriers": "holes"}, "method": {"name": "Boltzmann equation at a constant relaxation time, on HSE06's bands with spin–orbit coupling, as our own script fitted them to its levels and r²SCAN's", "program": "The DFT code and BoltzTraP2 26.3.1", "known_error": "In our only tests with gaps over 1 eV in r²SCAN, on three oxides and TiCoSb, whose gaps reach 2.2 eV, it fell short of all 14 measured coefficients, typically by a third."}, "notes": ["BoltzTraP2 interpolated the bands from 639 k-points that symmetry leaves distinct, and misses further points near the edges by about 3 meV.", "Each mass is that of one parabolic band with as many holes and the same conductivity or Seebeck coefficient.", "The values without an axis are for grains of all orientations side by side. In so low a symmetry the axes are the conductivity's principal ones, which are found anew at each doping and temperature.", "While one sign of carrier conducts, the coefficient depends on how the relaxation time changes with energy, and not on its length. The second set of values has scattering in proportion to the density of states, which in doped crystals missed measurements by more, nearly always falling short, and sometimes had the wrong sign.", "Doping only moves the Fermi level in the static crystal's bands, which is crude at 10²¹ per cm³. Phonon drag and polarons are left out, and whether the crystal can be so doped or so heated isn't calculated.", "The remaining notes are on the crystal's structure and ground state.", "The gap in r²SCAN is typically 20 to 30% too narrow, by our tests."], "caution": "Some of these results are doubtful; see the notes after them.", "values": {"net_doping_per_cm3": [1e+18, 1e+19, 1e+20, 1e+21], "seebeck_coefficient_microvolt_per_K": {"300 K": [722, 524, 334, 169], "600 K": [828, 630, 432, 240], "900 K": [866, 668, 470, 272]}, "seebeck_coefficient_with_scattering_by_density_of_states_microvolt_per_K": {"300 K": [585, 388, 206, 105], "600 K": [751, 553, 359, 194], "900 K": [823, 625, 428, 241]}, "seebeck_coefficient_by_axis_microvolt_per_K": {"best conducting": {"300 K": [697, 500, 310, 152], "600 K": [812, 614, 417, 228], "900 K": [856, 658, 460, 264]}, "second": {"300 K": [740, 542, 350, 178], "600 K": [834, 636, 438, 243], "900 K": [869, 671, 472, 274]}, "third": {"300 K": [746, 549, 358, 184], "600 K": [843, 644, 446, 251], "900 K": [876, 678, 480, 281]}}, "conductivity_over_relaxation_time_1e18_per_ohm_m_s": {"300 K": [0.011, 0.11, 1.1, 11], "600 K": [0.011, 0.11, 1.1, 11], "900 K": [0.011, 0.11, 1.1, 10]}, "conductivity_over_relaxation_time_by_axis_1e18_per_ohm_m_s": {"best conducting": {"300 K": [0.015, 0.15, 1.5, 13], "600 K": [0.012, 0.12, 1.2, 12], "900 K": [0.012, 0.12, 1.2, 11]}, "second": {"300 K": [0.0098, 0.098, 0.99, 11], "600 K": [0.011, 0.11, 1.1, 11], "900 K": [0.011, 0.11, 1.1, 11]}, "third": {"300 K": [0.0077, 0.078, 0.79, 8.6], "600 K": [0.009, 0.09, 0.9, 9.3], "900 K": [0.0093, 0.093, 0.94, 9.5]}}, "fermi_level_below_the_valence_band_top_eV": {"300 K": [-0.13, -0.07, -0.01, 0.07], "600 K": [-0.34, -0.22, -0.1, 0.03], "900 K": [-0.57, -0.39, -0.21, -0.02]}, "conductivity_mass_in_electron_masses": {"300 K": [2.6, 2.6, 2.6, 2.6], "600 K": [2.6, 2.6, 2.6, 2.6], "900 K": [2.7, 2.7, 2.7, 2.7]}, "seebeck_mass_in_electron_masses": {"300 K": [5.9, 5.9, 6.2, 7.3], "600 K": [6.7, 6.7, 6.7, 6.7], "900 K": [6.0, 6.0, 6.0, 5.9]}, "highest_power_factor_over_relaxation_time_1e10_W_per_m_K2_s": {"300 K": 30, "600 K": 61, "900 K": 78}, "doping_at_that_power_factor_per_cm3": {"300 K": 1e+21, "600 K": 1e+21, "900 K": 1e+21}, "seebeck_coefficient_at_that_power_factor_microvolt_per_K": {"300 K": 169, "600 K": 240, "900 K": 272}, "gap_of_these_bands_eV": 3.49}, "structure": {"cell": {"a": 5.341, "b": 5.375, "c": 9.215, "beta": 124.83}, "sites": [["Mo", "2a", 0, 0.2418, 0], ["Mo", "2a", 0.4997, 0.2448, 0.4857], ["O", "2a", 0.2611, 0.4668, 0.4858], ["O", "2a", 0.3242, 0.0316, 0.9849], ["O", "2a", 0.3841, 0.2579, 0.264], ["O", "2a", 0.7641, 0.2426, 0.7688], ["O", "2a", 0.8202, 0.4669, 0.0487], ["O", "2a", 0.8862, 0.0355, 0.5488]], "relaxed_in": "r²SCAN", "starting_structure": "a calculated one from the Materials Project"}, "ground_state": {"method": "r²SCAN", "program": "dft", "energy_above_hull_meV_per_atom": 15, "magnetic_order": "none"}, "notes_on_the_results": {"notes": ["The bands are r²SCAN's, corrected by a fit to HSE06's own levels at 40 k-points. Near the edges the fit misses a point that is left out of it by about 4 meV, on average.", "The bands have a gap of 3.49 eV, against a gap of 2.55 eV in r²SCAN with spin–orbit coupling.", "Within 0.3 eV of their top, the valence bands have maxima at Γ (one valley), at Γ (one valley, 0.05 eV lower), at the zone-boundary point k = (0.5, 0.5, −0.5) (one valley, 0.08 eV lower), at Γ (one valley, 0.13 eV lower) and further off at other points. Here k is in the reciprocal axes of the conventional cell. Valleys with a barrier of under 15 meV between them count as one.", "The highest power factor is sought among the dopings of 10¹⁷ to 10²¹ per cm³ that give the coefficient the carriers' own sign, and leave the Fermi level within 0.5 eV of the gap. At 300, 600 and 900 K it is still rising at one of those limits.", "The remaining notes are on the crystal's structure and ground state.", "The crystal's relaxation began in space group P1 with 16 atoms in the primitive cell, and ended within 0.03 Å of the higher symmetry of space group Pc.", "The crystal lies 15 meV per atom above another structure of this formula, one from the Materials Project in space group P2_1/c."]}, "run_times": {"this_property": ["r²SCAN+SOC single point with band energies, 9 runs (16 atoms, 48 k-points): from 17 s (bands at 8 k-points) to 54 s (bands at 103 k-points) on 16 vCPUs (AMD EPYC), summing to 6.4 min.", "Gaussian-process model of a hybrid's correction to the bands, 3 runs: 8 to 10 s each on 4 vCPUs (AMD EPYC), summing to 27 s.", "HSE06+SOC single point with band energies, 2 runs (16 atoms, 18 k-points, light settings): 2.5 min (bands at 12 k-points) and 3.2 min (bands at 18 k-points) on 16 vCPUs (AMD EPYC).", "BoltzTraP2, band interpolation and Boltzmann transport (16 atoms, 36 bands, 639 irreducible k-points): 19 s on 4 vCPUs (AMD EPYC).", "BoltzTraP2, band interpolation and search for valleys (16 atoms, 36 bands, 639 irreducible k-points): 9 s on 4 vCPUs (AMD EPYC).", "Together these used 3.3 vCPU-hours."]}}